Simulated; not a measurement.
{"formula": "NaAuPaTe3", "space_group": "P2_1/m", "property": "magnetic ground state among collinear orders", "method": {"name": "r²SCAN+rVV10", "program": "dft", "known_error": "On compounds of Ce, Yb and the actinides in our tests, it told rightly whether a magnet has a net moment or is an antiferromagnet in 29 of 41, and gave moments to 30 of 43 that have no magnetic order. Its competing phases and elements may have used any of our builds. Put on one zero, their energies agreed within 0.13 meV per atom in nine of ten, but about one magnetic run in fifty ended in another state."}, "notes": ["The moments are spins alone, and a site's is that within a sphere whose radius is about 0.4 of its atom's shortest bond.", "The values with spin–orbit coupling rest on a further run, with no atom moved and the spins started along c. All the others leave it out.", "Few compounds of Pa have been made, so a missing competing phase is likelier than usual.", "A partly filled 5f shell has several states in r²SCAN, and a calculation can end in one that is up to 0.1 eV per atom above the lowest, with another gap and another ranking of the magnetic orders.", "The moments on protactinium are the spins alone, without the orbital moment, which opposes the spin and is usually as large or larger. The real moments on protactinium, and their order, may be quite different, or they may vanish.", "The fillings of the 5f orbitals in these states weren't compared, so some of the difference between them may not be a coupling of the spins.", "The ground state's band edges weren't searched for again with spin–orbit coupling, so its gap with that may be too wide. The ground state's two gaps alone don't show whether spin–orbit coupling has inverted the bands.", "Without spin–orbit coupling, a narrow gap in r²SCAN+rVV10 of a compound of Sb, Te, Hg or Tl can be too wide as well as too narrow.", "With spin–orbit coupling a gap in r²SCAN+rVV10 is usually too narrow, unless the bands are inverted, so it needn't be nearer the real one than the gap without."], "caution": "Some of these results are doubtful; see the notes after them.", "structure": {"cell": {"a": 8.424, "b": 4.361, "c": 10.355, "beta": 105.64}, "sites": [["Na", "2e", 0.2274, 0.25, 0.2884], ["Au", "2e", 0.1012, 0.25, 0.5893], ["Pa", "2e", 0.6896, 0.25, 0.1753], ["Te", "2e", 0.062, 0.25, 0.8465], ["Te", "2e", 0.5835, 0.25, 0.8574], ["Te", "2e", 0.722, 0.25, 0.4731]], "relaxed_in": "r²SCAN+rVV10", "starting_structure": "a calculated one from the Alexandria database"}, "values": {"magnetic_order": "antiferromagnetic", "kind_of_order_is_decided_in_this_method": true, "net_moment_μB_per_formula_unit": 0.0, "site_moments_μB": {"Pa": [1.03, -1.03]}, "with_spin_orbit": {"sizes_of_spin_moments_μB": {"Pa": 0.93}}, "without_it_on_the_same_k_points": {"sizes_of_spin_moments_μB": {"Pa": 1.03}}, "list_of_orders": [{"order": "the ground state's order (spins opposed in all of the Pa–Pa pairs at 4.27 Å, half at 4.64 Å, half at 7.50 Å and half at 7.61 Å)", "energy_meV_per_magnetic_atom": -4.1}, {"order": "spins opposed in none of the Pa–Pa pairs at 4.27 Å, none at 4.64 Å, all at 7.50 Å and none at 7.61 Å", "energy_meV_per_magnetic_atom": -0.5}, {"order": "spins opposed in none of the Pa–Pa pairs at 4.27 Å, none at 4.64 Å, all at 7.50 Å and all at 7.61 Å", "energy_meV_per_magnetic_atom": -0.2}, {"order": "parallel spins", "energy_meV_per_magnetic_atom": 0}]}, "ground_state": {"method": "r²SCAN+rVV10", "program": "dft", "energy_above_hull_meV_per_atom": 42}, "notes_on_the_results": {"notes": ["By their coarse meshes of k-points, the list's energies can be several meV off.", "Spins are opposed in all of the Pa–Pa pairs at 4.36 Å and in half at 4.68 Å. The spins form (010) layers 2.2 Å apart, two up and two down.", "This is the lowest state found from ten collinear starts. The list's distances and energies, per Pa, are from rougher runs with fewer k-points, on the structure relaxed from parallel spins. With the two compared states relaxed and with the full k-points, this state lies 25 meV per Pa below parallel spins. The list leaves out further states, from +0.6 up. In the list, the states at −0.5, −0.2 and 0 are metals.", "This order ends lower than in the list, after a relaxation that strains the crystal by up to 2.1% and shifts atoms by up to 0.09 Å."]}}